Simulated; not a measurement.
{"formula": "Sr5Ir3O12", "space_group": "P-62m", "property": "vacancy", "of": {"defect": "Sr vacancy", "site": ["Sr", "3f", 0.2805, 0, 0], "charge": 0}, "method": {"name": "r²SCAN supercell, relaxed in a fixed cell", "program": "dft", "known_error": "In 25 pure metals the vacancy's energy was 0.3 eV from the measured one on average and up to 1.1 eV off; no alloy or metallic compound was checked, and of magnetic compounds only two oxides, whose O vacancies were 0.3 and 0.9 eV too high."}, "notes": ["It is in a ferrimagnetic supercell of 60 atoms that repeats every 9.8 Å.", "In the compound the chemical potential of Sr is at most its element's, and wherever it is lower, the vacancy costs less by as much.", "An element's sites are numbered in the order in which the structure lists them.", "The values leave out spin–orbit coupling.", "The remaining notes are on the crystal's structure and ground state.", "Without a U, r²SCAN can turn an insulating oxide or halide with moments into a metal.", "The magnetic orders were compared without spin–orbit coupling, which is strong on Ir, and can change which is lowest.", "r²SCAN can give a metal moments that are too large, or that the real one lacks, and can choose the wrong order."], "caution": "The crystal's structure or ground state is in some doubt; see the notes after the results.", "values": {"formation_energy_with_its_atom_put_in_its_element_eV": 5.66, "the_same_with_no_atom_moved_eV": 6.78, "element_as": "fcc Sr (space group Fm-3m, ferromagnetic in r²SCAN, unlike the real metal; the moments lower that metal by about 8 meV per Sr atom)", "change_of_net_moment_muB": 0.1}, "structure": {"cell": {"a": 9.874, "c": 3.279}, "sites": [["Sr", "2c", "1/3", "2/3", 0], ["Sr", "3f", 0.2805, 0, 0], ["Ir", "3g", 0.6647, 0, 0.5], ["O", "3f", 0.5409, 0, 0], ["O", "3f", 0.7905, 0, 0], ["O", "6k", 0.214, 0.4416, 0.5]], "relaxed_in": "r²SCAN", "starting_structure": "a guess, made by putting other elements into another crystal's structure, and relaxing or resizing it with learned potentials"}, "ground_state": {"method": "r²SCAN", "program": "dft", "energy_above_hull_meV_per_atom": 0, "magnetic_order": "ferrimagnetic", "kind_of_order_is_decided_in_this_method": false}, "notes_on_the_results": {"notes": ["Of the sites that DFT relaxed, the cheapest is Sr2.", "Relaxing moves the nearest atoms: 7 O by 0.04 to 0.16 Å outwards.", "A learned potential (PET-OMat) gave DFT its first guesses. It also pushed the atoms around this vacancy to look for other minima, and the lowest that it reached in that way led DFT to a higher form. Also relaxed: another Sr2 from its first guess, 0.01 eV higher (its largest move is Sr's 0.26 Å); Sr2 from a pushed guess, 0.37 eV higher (its largest move is Sr's 1.79 Å and its shortest new contact is O–Sr at 2.63 Å); another Sr2 from a pushed guess, 0.37 eV higher (its largest move is Sr's 1.79 Å and its shortest new contact is O–Sr at 2.63 Å); Sr1, 0.47 eV higher. Part of that comparison is only on the relaxation's coarser k-points.", "The remaining notes are on the crystal's structure and ground state.", "The magnetic order is undecided, since the lowest states are too close to rank with confidence.", "Spin–orbit coupling takes the ground state's density of states at the Fermi level from 0.19 to 0.24 per eV per atom."]}, "run_times": {"this_property": ["The learned potential PET-OMat, relaxations of a supercell with a vacancy (59 atoms, 3 defect positions): 1.8 min on 16 vCPUs (AMD EPYC).", "r²SCAN relaxation in a fixed cell, 6 runs (3×3×3 k-mesh, spin-polarised, 5 steps): from 65 s to 2.1 min (both of those: 59 atoms) on 16 vCPUs (AMD EPYC), summing to 8.4 min.", "r²SCAN single point, 6 runs (spin-polarised): from 51 s (59 atoms, 3×3×3 k-mesh) to 6.7 min (59 atoms, 6×6×6 k-mesh) on 16 vCPUs (AMD EPYC), summing to 15 min.", "r²SCAN single point (20 atoms, 81 k-points, spin-polarised): 37 s on 4 vCPUs (AMD EPYC).", "Together these used 6.7 vCPU-hours.", "Its runs, timed or not, include those on the perfect crystal, but not any shared ones behind its element's energy."]}}